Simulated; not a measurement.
{"series": "Core levels of the products of the adsorption of SiH3(NSi2H6) on monoclinic HfO₂(001)", "what_changes": "how the surface is ended", "about": "These values are gathered from the members' own records, and the series may have further members that aren't given here. A pair of members is compared in the methods that have both. The methods disagree on it if two put it in opposite orders, each by more than any stated margin, and it's otherwise too close to tell if one is within that margin. Signs are counted likewise. A percentage is null where the mean size is within the margin. Agreement between methods doesn't show that they're right.", "quantities": [{"quantity": "Si 2p3/2 binding energy from the clean face's vacuum level, in eV", "methods_and_checks": ["Plane-wave PAW DFT in VASP 6.6.1, as the difference of total energies with and without a core hole, corrected on a surface for the hole's periodic images. Each functional takes the same structure, which r²SCAN+rVV10 in our DFT code relaxed, mostly from a learned potential's proposal. Each element's binding energies are tied to one measured line, so the functionals' agreement on their size shows little, and it's their changes between members that test them. The runs have a frozen core, and on our test molecules r²SCAN's 2p shifts of Al, Si, P and S were on average 6 to 7% larger than all-electron PySCF's, by up to 0.6 eV, and some metals' were off by as large a share or more. A small shift whose initial- and final-state parts nearly cancel can be off by a larger one. A member with unlike atoms of an element gives the sort that its note names. Unless the quantity names an element, that atom can be of another element from one member to the next, as the one that binds comes first. Outside metals each face has its own zero, its vacuum level, so a change of binding energy between faces includes that of their potentials, and spectra wouldn't show it as it stands. Members can differ in their site and coverage, and their own records have the known errors."], "members": [{"member": "bare monoclinic HfO₂(001)", "note": "2p3/2 of Si in H8NSi3, bonded to 2 H and N, and to O of the surface; its sort is unchecked against measurements", "r²SCAN": 106.95, "HSE06": 107.02, "PBEsol": 106.83}, {"member": "fluorinated monoclinic HfO₂(001), with 7.6 bridging F per nm²", "note": "2p3/2 of Si in SiH3, bonded to 3 H, and to O of the surface; its sort is unchecked against measurements", "r²SCAN": 107.4, "HSE06": 107.48, "PBEsol": 107.25}], "agreement": {"margin": 0.1, "all methods": {"on_each_member's_sign": {"agree": 2, "disagree": 0}, "on_each_pair's_order": {"agree": 1, "disagree": 0}}, "HSE06 against r²SCAN": {"on_each_member's_sign": {"agree": 2, "disagree": 0}, "on_each_pair's_order": {"agree": 1, "disagree": 0}, "mean_difference": 0.075, "mean_absolute_difference_as_percent_of_the_mean_size": 0.1, "mean_absolute_difference_in_changes_between_members_as_percent_of_their_mean_size": 2.2}, "PBEsol against r²SCAN": {"on_each_member's_sign": {"agree": 2, "disagree": 0}, "on_each_pair's_order": {"agree": 1, "disagree": 0}, "mean_difference": -0.135, "mean_absolute_difference_as_percent_of_the_mean_size": 0.1, "mean_absolute_difference_in_changes_between_members_as_percent_of_their_mean_size": 6.7}}}, {"quantity": "shift from free SiH3(NSi2H6)'s Si bonded to 3 H and N, in eV", "methods_and_checks": ["Plane-wave PAW DFT in VASP 6.6.1, as the difference of total energies with and without a core hole, corrected on a surface for the hole's periodic images. Each functional takes the same structure, which r²SCAN+rVV10 in our DFT code relaxed, mostly from a learned potential's proposal. Each element's binding energies are tied to one measured line, so the functionals' agreement on their size shows little, and it's their changes between members that test them. The runs have a frozen core, and on our test molecules r²SCAN's 2p shifts of Al, Si, P and S were on average 6 to 7% larger than all-electron PySCF's, by up to 0.6 eV, and some metals' were off by as large a share or more. A small shift whose initial- and final-state parts nearly cancel can be off by a larger one. A member with unlike atoms of an element gives the sort that its note names. Unless the quantity names an element, that atom can be of another element from one member to the next, as the one that binds comes first. Outside metals each face has its own zero, its vacuum level, so a change of binding energy between faces includes that of their potentials, and spectra wouldn't show it as it stands. Members can differ in their site and coverage, and their own records have the known errors."], "members": [{"member": "bare monoclinic HfO₂(001)", "note": "2p3/2 of Si in H8NSi3, bonded to 2 H and N, and to O of the surface; counted from free SiH3(NSi2H6)'s Si bonded to 3 H and N; its sort is unchecked against measurements", "r²SCAN": -0.21, "HSE06": -0.13, "PBEsol": -0.27}, {"member": "fluorinated monoclinic HfO₂(001), with 7.6 bridging F per nm²", "note": "2p3/2 of Si in SiH3, bonded to 3 H, and to O of the surface; counted from free SiH3(NSi2H6)'s Si bonded to 3 H and N; its sort is unchecked against measurements", "r²SCAN": 0.24, "HSE06": 0.33, "PBEsol": 0.15}], "agreement": {"margin": 0.1, "all methods": {"on_each_member's_sign": {"agree": 2, "disagree": 0}, "on_each_pair's_order": {"agree": 1, "disagree": 0}}, "HSE06 against r²SCAN": {"on_each_member's_sign": {"agree": 2, "disagree": 0}, "on_each_pair's_order": {"agree": 1, "disagree": 0}, "mean_difference": 0.085, "mean_absolute_difference_as_percent_of_the_mean_size": 37.8, "mean_absolute_difference_in_changes_between_members_as_percent_of_their_mean_size": 2.2}, "PBEsol against r²SCAN": {"on_each_member's_sign": {"agree": 2, "disagree": 0}, "on_each_pair's_order": {"agree": 1, "disagree": 0}, "mean_difference": -0.075, "mean_absolute_difference_as_percent_of_the_mean_size": 33.3, "mean_absolute_difference_in_changes_between_members_as_percent_of_their_mean_size": 6.7}}}, {"quantity": "N 1s binding energy from the clean face's vacuum level, in eV", "methods_and_checks": ["Plane-wave PAW DFT in VASP 6.6.1, as the difference of total energies with and without a core hole, corrected on a surface for the hole's periodic images. Each functional takes the same structure, which r²SCAN+rVV10 in our DFT code relaxed, mostly from a learned potential's proposal. Each element's binding energies are tied to one measured line, so the functionals' agreement on their size shows little, and it's their changes between members that test them. The runs have a frozen core, and on our test molecules r²SCAN's 2p shifts of Al, Si, P and S were on average 6 to 7% larger than all-electron PySCF's, by up to 0.6 eV, and some metals' were off by as large a share or more. A small shift whose initial- and final-state parts nearly cancel can be off by a larger one. A member with unlike atoms of an element gives the sort that its note names. Unless the quantity names an element, that atom can be of another element from one member to the next, as the one that binds comes first. Outside metals each face has its own zero, its vacuum level, so a change of binding energy between faces includes that of their potentials, and spectra wouldn't show it as it stands. Members can differ in their site and coverage, and their own records have the known errors."], "members": [{"member": "bare monoclinic HfO₂(001)", "note": "1s of N in H8NSi3, bonded to 3 Si; its sort is unchecked against measurements", "r²SCAN": 403.07, "HSE06": 403.13, "PBEsol": 403.2}, {"member": "fluorinated monoclinic HfO₂(001), with 7.6 bridging F per nm²", "note": "1s of N in H6NSi2, bonded to 2 Si, and to Hf of the surface; its sort is unchecked against measurements", "r²SCAN": 402.3, "HSE06": 402.36, "PBEsol": 402.46}], "agreement": {"margin": 0.1, "all methods": {"on_each_member's_sign": {"agree": 2, "disagree": 0}, "on_each_pair's_order": {"agree": 1, "disagree": 0}}, "HSE06 against r²SCAN": {"on_each_member's_sign": {"agree": 2, "disagree": 0}, "on_each_pair's_order": {"agree": 1, "disagree": 0}, "mean_difference": 0.06, "mean_absolute_difference_as_percent_of_the_mean_size": 0.0, "mean_absolute_difference_in_changes_between_members_as_percent_of_their_mean_size": 0.0}, "PBEsol against r²SCAN": {"on_each_member's_sign": {"agree": 2, "disagree": 0}, "on_each_pair's_order": {"agree": 1, "disagree": 0}, "mean_difference": 0.145, "mean_absolute_difference_as_percent_of_the_mean_size": 0.0, "mean_absolute_difference_in_changes_between_members_as_percent_of_their_mean_size": 3.9}}}, {"quantity": "shift from free SiH3(NSi2H6)'s N bonded to 3 Si, in eV", "methods_and_checks": ["Plane-wave PAW DFT in VASP 6.6.1, as the difference of total energies with and without a core hole, corrected on a surface for the hole's periodic images. Each functional takes the same structure, which r²SCAN+rVV10 in our DFT code relaxed, mostly from a learned potential's proposal. Each element's binding energies are tied to one measured line, so the functionals' agreement on their size shows little, and it's their changes between members that test them. The runs have a frozen core, and on our test molecules r²SCAN's 2p shifts of Al, Si, P and S were on average 6 to 7% larger than all-electron PySCF's, by up to 0.6 eV, and some metals' were off by as large a share or more. A small shift whose initial- and final-state parts nearly cancel can be off by a larger one. A member with unlike atoms of an element gives the sort that its note names. Unless the quantity names an element, that atom can be of another element from one member to the next, as the one that binds comes first. Outside metals each face has its own zero, its vacuum level, so a change of binding energy between faces includes that of their potentials, and spectra wouldn't show it as it stands. Members can differ in their site and coverage, and their own records have the known errors."], "members": [{"member": "bare monoclinic HfO₂(001)", "note": "1s of N in H8NSi3, bonded to 3 Si; counted from free SiH3(NSi2H6)'s N bonded to 3 Si; its sort is unchecked against measurements", "r²SCAN": -0.8, "HSE06": -0.74, "PBEsol": -0.81}, {"member": "fluorinated monoclinic HfO₂(001), with 7.6 bridging F per nm²", "note": "1s of N in H6NSi2, bonded to 2 Si, and to Hf of the surface; counted from free SiH3(NSi2H6)'s N bonded to 3 Si; its sort is unchecked against measurements", "r²SCAN": -1.57, "HSE06": -1.51, "PBEsol": -1.55}], "agreement": {"margin": 0.1, "all methods": {"on_each_member's_sign": {"agree": 2, "disagree": 0}, "on_each_pair's_order": {"agree": 1, "disagree": 0}}, "HSE06 against r²SCAN": {"on_each_member's_sign": {"agree": 2, "disagree": 0}, "on_each_pair's_order": {"agree": 1, "disagree": 0}, "mean_difference": 0.06, "mean_absolute_difference_as_percent_of_the_mean_size": 5.1, "mean_absolute_difference_in_changes_between_members_as_percent_of_their_mean_size": 0.0}, "PBEsol against r²SCAN": {"on_each_member's_sign": {"agree": 2, "disagree": 0}, "on_each_pair's_order": {"agree": 1, "disagree": 0}, "mean_difference": 0.005, "mean_absolute_difference_as_percent_of_the_mean_size": 1.3, "mean_absolute_difference_in_changes_between_members_as_percent_of_their_mean_size": 3.9}}}, {"quantity": "shift from the substrate's own line, of a surface atom that the species has changed, in eV", "methods_and_checks": ["Plane-wave PAW DFT in VASP 6.6.1, as the difference of total energies with and without a core hole, corrected on a surface for the hole's periodic images. Each functional takes the same structure, which r²SCAN+rVV10 in our DFT code relaxed, mostly from a learned potential's proposal. Each element's binding energies are tied to one measured line, so the functionals' agreement on their size shows little, and it's their changes between members that test them. The runs have a frozen core, and on our test molecules r²SCAN's 2p shifts of Al, Si, P and S were on average 6 to 7% larger than all-electron PySCF's, by up to 0.6 eV, and some metals' were off by as large a share or more. A small shift whose initial- and final-state parts nearly cancel can be off by a larger one. A member with unlike atoms of an element gives the sort that its note names. Unless the quantity names an element, that atom can be of another element from one member to the next, as the one that binds comes first. Outside metals each face has its own zero, its vacuum level, so a change of binding energy between faces includes that of their potentials, and spectra wouldn't show it as it stands. Members can differ in their site and coverage, and their own records have the known errors."], "members": [{"member": "bare monoclinic HfO₂(001)", "note": "1s of surface O bonded to 2 Hf, and to Si of the species; its sort is unchecked against measurements", "r²SCAN": 0.51, "HSE06": 0.52, "PBEsol": 0.45}, {"member": "fluorinated monoclinic HfO₂(001), with 7.6 bridging F per nm²", "note": "4f7/2 of surface Hf bonded to 4 O and 2 F, and to N of the species; its sort is unchecked against measurements", "r²SCAN": 0.27, "HSE06": 0.3, "PBEsol": 0.24}], "agreement": {"margin": 0.1, "all methods": {"on_each_member's_sign": {"agree": 2, "disagree": 0}, "on_each_pair's_order": {"agree": 1, "disagree": 0}}, "HSE06 against r²SCAN": {"on_each_member's_sign": {"agree": 2, "disagree": 0}, "on_each_pair's_order": {"agree": 1, "disagree": 0}, "mean_difference": 0.02, "mean_absolute_difference_as_percent_of_the_mean_size": 5.1, "mean_absolute_difference_in_changes_between_members_as_percent_of_their_mean_size": 8.3}, "PBEsol against r²SCAN": {"on_each_member's_sign": {"agree": 2, "disagree": 0}, "on_each_pair's_order": {"agree": 1, "disagree": 0}, "mean_difference": -0.045, "mean_absolute_difference_as_percent_of_the_mean_size": 11.5, "mean_absolute_difference_in_changes_between_members_as_percent_of_their_mean_size": 12.5}}}]}